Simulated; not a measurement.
{"step": "SiFCH3* → SiCH3* + F*", "face": "NbSi₂(10-12)", "about": "Part of a network of reactions for the thermal atomic layer deposition of NbSi2 on itself. The slab was cut from the crystal at rev-vdW-DF2's lattice (a = 4.810, c = 6.607 Å), and is 7.6 Å thick, with its lowest 52% of atoms held and Si outermost. In rev-vdW-DF2 it had the lowest surface energy, by only 1 to 3%, of 24 endings of 6 low-index faces that aren't polar, each in its smallest cell, at chemical potentials midway between those of the film's equilibria with its two neighbouring solids. In rev-vdW-DF2's tests of this slab with Cl, CO and an adatom, a finer k-mesh than the energies' moved an energy of adsorption by up to 0.006 eV (0.5%), a wider cell (where the site was the same) by 0.01 eV (1.0%), and more held layers by 0.03 eV (2.5%), where the percentages are of those energies' mean size.", "method": "Plane-wave PAW DFT in our DFT code. rev-vdW-DF2 made the structures and vibrations, from starts that learned potentials proposed, and r²SCAN+rVV10, optB88-vdW and RPBE are single points on those structures. optB88-vdW is close kin to rev-vdW-DF2, so their agreement shows little, and RPBE has no dispersion, so it binds large fragments too weakly. A star marks what is adsorbed. Each fragment is alone in its cell on a clean face, where a film that grows is crowded and rough. Energies are electronic, with no zero-point energy unless they say so. The slab is Nb27Si60, with its lowest 45 atoms held, in a cell of 1.53 nm² by 25 Å, with a dipole correction. Its k-mesh is 2×2 shifted for structures and 3×3 shifted for energies, which are extrapolated from a Gaussian smearing of 0.2 eV. Each energy had a search for lower electronic states. rev-vdW-DF2's also tested for a magnet, and the other methods have spin only where it found one. Wavenumbers are with the slab held still, so by the reduced mass the stretch of a bond to one of its atoms is too low, by up to about half where that atom is much the lighter. Reactants and products are each at their lowest found, and apart, from runs that aren't among those timed here. Atoms count as bonded within 1.22 times the sum of their covalent radii plus 0.1 Å, and hollows of different stacking aren't told apart.", "search": "The learned potential PET-MAD began 18 scans and 40 guesses with the bonds half made, and refined the lowest, which it also tried at 24 other places. Another learned potential climbed from 32 copies of the lowest tops. DFT tried 4 of the lowest paths, and a lower one may exist. Moves between sites and conformers are taken to be faster than the step. One calculator jumped between all these structures, which is the likely cause of any warning on its trajectory's energy.", "known_errors": ["Against 15 barriers of small molecules on Ru, Rh, Ir and NiAl, derived from measurements (three are those of functionals that match molecular beams, one of them RPBE), the mean absolute error was 0.41 eV (46% of the mean size) in rev-vdW-DF2, 0.50 (55%) in r²SCAN+rVV10, 0.35 (39%) in optB88-vdW and 0.16 (18%) in RPBE. On average rev-vdW-DF2 put the 7 from the gas 0.56 eV (77%) too low, the 5 splittings on the surface 0.29 eV (31%) too low and the 3 recombinations 0.28 eV (22%) too high. In rev-vdW-DF2, 29 differences between them of over 0.2 eV (0.87 on average) were 58% off, and 86% had the right sign. So rev-vdW-DF2 missed our pass mark (0.2 eV and 25%, with differences under 50% off and 85% right in sign). RPBE met it. Trends between faces are barely tested. No measured case had a halogen, a precursor or a large ligand, or was on Mo or a silicide.", "A random 162 steps were searched again on PET-MAD alone, about three times as hard and from another seed. In rev-vdW-DF2 its top was over 0.1 eV lower (about 14% of a typical barrier) in 24, and that much higher in 11. Only 10 of the lower ones were converged saddles that lead to the products, and those were at most 0.5 eV lower.", "As a test of the program alone, VASP made r²SCAN+rVV10 single points on the same structures for 1099 steps of smaller fragments without spin. Its barriers differed from our DFT code's by a mean 0.004 eV (0.6% of their mean size), and by at most 0.03."], "outcome": "The top is a saddle that was converged on DFT's forces, with a negative curvature along its mode. DFT relaxations from its two sides gave the structures before and after it. Those could stop at 0.05 eV/Å, so either may be a shelf and no true minimum.", "top_above_the_reactants_eV": {"rev-vdW-DF2": 0.3, "r²SCAN+rVV10": 0.38, "optB88-vdW": 0.32, "RPBE": 0.49, "range": "0.19 eV, 51% of their mean size (0.08 eV without RPBE)"}, "reaction_energy_eV": {"rev-vdW-DF2": -0.42, "r²SCAN+rVV10": -0.5, "optB88-vdW": -0.32, "RPBE": -0.28, "range": "0.22 eV, 58% of their mean size (0.18 eV without RPBE)", "signs": "agree"}, "rates": {"about": "By transition-state theory, at kT/h over the highest in free energy of the top and the two sides, with no tunnelling, diffusion or count of equivalent paths. Where two fragments meet, a constant is per site, and is to be multiplied by both coverages. The adsorbate's atoms vibrate harmonically on a rigid slab, with imaginary modes and those under 50 cm⁻¹ raised to that, which understates the entropy of what is loosely bound.", "°C": [200, 300, 400], "forward": {"rev-vdW-DF2_zero_point_change_to_the_top_eV": -0.03, "rev-vdW-DF2_prefactor_over_the_top_at_300_°C_per_s": "2.3e+12", "log10_rate_constant_per_s": {"rev-vdW-DF2": [9.4, 10.0, 10.4], "r²SCAN+rVV10": [8.5, 9.2, 9.7], "optB88-vdW": [9.2, 9.8, 10.2], "RPBE": [7.5, 8.3, 9.0], "range": [1.9, 1.7, 1.4], "range_without_RPBE": [0.9, 0.8, 0.7]}}, "backward": {"rev-vdW-DF2_zero_point_change_to_the_top_eV": -0.01, "rev-vdW-DF2_prefactor_over_the_top_at_300_°C_per_s": "4.8e+12", "log10_rate_constant_per_s": {"rev-vdW-DF2": [5.1, 6.5, 7.4], "r²SCAN+rVV10": [3.4, 5.1, 6.2], "optB88-vdW": [5.9, 7.1, 8.0], "RPBE": [4.6, 6.1, 7.1], "range": [2.5, 2.0, 1.8], "range_without_RPBE": [2.5, 2.0, 1.8]}}}, "in_rev-vdW-DF2": {"apart": {"SiFCH3*": "Si to 1 Nb and 1 Si", "SiCH3*": "Si to 2 Nb and 2 Si", "F*": "F to 1 Nb and 1 Si"}, "along_the_path": {"before": {"eV_against_the_top_on_the_structures_mesh": -0.19, "parting_Si5–F6_Å": 1.75, "bonded": "Si to 2 Nb and 2 Si; F to 1 Nb"}, "top": {"eV_against_the_top_on_the_structures_mesh": 0.0, "parting_Si5–F6_Å": 2.27, "bonded": "Si to 2 Nb and 2 Si; F to 1 Nb"}, "after": {"eV_against_the_top_on_the_structures_mesh": -0.19, "parting_Si5–F6_Å": 3.26, "bonded": "Si to 2 Nb and 2 Si; F to 2 Nb"}}, "at_the_top": {"bonds_to_the_slab_Å": {"Si5–Si(s)": [2.53, 2.57], "Si5–Nb(s)": [2.61, 2.65], "F6–Nb(s)": [2.08]}, "own_bonds_Å": {"C1–H2": 1.1, "C1–H3": 1.1, "C1–H4": 1.1, "C1–Si5": 1.88, "Si5–F6": 2.27}, "bader_charge_e": -0.57, "bader_charges_e": {"C1": -0.7, "H2": 0.04, "H3": 0.03, "H4": 0.04, "Si5": 0.78, "F6": -0.75}, "work_function_eV": {"clean": 4.98, "with_it": 4.77}, "d_band_centre_of_the_bonded_atoms_when_clean_eV": 0.6, "largest_move_of_a_slab_atom_Å": 0.99, "wavenumbers_cm-1": "128i 68 111 127 142 187 224 243 400 689 749 762 1218 1389 1395 2949 3033 3036", "structure_Å": "C1 0.00 0.00 2.36; H2 -0.63 -0.83 2.72; H3 -0.47 0.96 2.63; H4 0.98 -0.07 2.86; Si5 0.21 -0.13 0.50; F6 1.01 -2.23 0.82; Nb(s) -1.39 -0.53 -1.52; Nb(s) 1.67 -1.67 -1.07; Si(s) -0.45 2.02 -0.66; Si(s) 2.44 0.80 -0.37"}}, "notes_on_the_results": {"doubts": ["The top moves an atom of the slab by 0.99 Å, so it doesn't simply lie on the face as that was cut."]}, "run_times": ["a search for a fragment's poses with the learned potential PET-MAD (93 atoms): 430 s on 16 vCPUs (AMD EPYC).", "a search for a step's saddles with the learned potential PET-MAD (93 atoms): 1,324 s on 16 vCPUs (Intel Xeon).", "rev-vdW-DF2 search for a saddle and its ends in our DFT code, with the learned potential PET-MAD choosing the steps, 2 runs (93 atoms): 300 to 1,378 s each on 16 vCPUs (AMD EPYC, Intel Xeon).", "rev-vdW-DF2 relaxation of a slab in our DFT code (87 atoms): 33 s on 16 vCPUs (AMD EPYC).", "rev-vdW-DF2 single point on a slab in our DFT code, with a search for lower electronic states, 3 runs (87 to 93 atoms): 16 to 1,114 s each on 16 vCPUs (AMD EPYC, Intel Xeon).", "r²SCAN+rVV10 single point on a slab in our DFT code, with a search for lower electronic states, 2 runs (87 to 93 atoms): 89 to 136 s each on 16 vCPUs (AMD EPYC).", "optB88-vdW single point on a slab in our DFT code, with a search for lower electronic states, 2 runs (87 to 93 atoms): 48 to 68 s each on 16 vCPUs (AMD EPYC).", "RPBE single point on a slab in our DFT code, with a search for lower electronic states, 2 runs (87 to 93 atoms): 24 to 35 s each on 16 vCPUs (AMD EPYC).", "searches for saddles and their ends with a learned potential, and not DFT (93 atoms): 33 s on one shared H100.", "rev-vdW-DF2 force constants of an adsorbate by finite differences in our DFT code (93 atoms): 814 s on 16 vCPUs (Intel Xeon)."]}